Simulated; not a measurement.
{"formula": "Ti4MoIr5", "space_group": "P4/mmm", "property": "orbital make-up of the electronic states", "method": {"name": "r²SCAN, with Löwdin's projections of the states", "program": "our DFT code", "known_error": "In our tests on 61 crystals, our DFT code and VASP agreed within 0.05 eV on a centre and 1 point on a share nine times in ten, but another choice of orbitals often changes a share by 10 to 60% of itself, and typically moves a centre by 0.1 eV, or by 0.3 for an early metal's d and 0.7 for a metal's p."}, "notes": ["Our DFT code projects the states on free atoms' orbitals, made orthogonal by Löwdin's method, and our own script averages over energy, so counts and shares are approximate.", "A shell's centre is the mean energy of the middle 80% of its filled states, over all its element's atoms, and its marks are the means around their 10% and 90% points. Its count includes its share of the bonds, so a formally empty shell has one too.", "Energies are from the Fermi level, and states are counted down to −12 eV, or −17 for Ti 3d and Mo 4d. A shell may have gaps between its marks, so its centre is a mean and needn't be a level. Weight in a distant band can pull a mark far out, and the centre too.", "Densities of states are of both spins, and are converged to about 5%, except beside narrow peaks and in dips. Those at the Fermi level are averaged over about 0.1 eV, so beside a steep edge they take in its tail.", "The rest of the states lies in shells that aren't named, such as most elements' outer s, or in no orbital, as between the atoms. Most metals' empty p shells aren't projected on, so their neighbours' counts and shares take in part of that weight.", "These states are calculated without spin–orbit coupling, which would split Ir 5d."], "structure": {"cell": {"a": 2.877, "c": 17.921}, "sites": [["Ti", "2g", 0, 0, 0.2041], ["Ti", "2g", 0, 0, 0.4014], ["Mo", "1a", 0, 0, 0], ["Ir", "1d", 0.5, 0.5, 0.5], ["Ir", "2h", 0.5, 0.5, 0.1048], ["Ir", "2h", 0.5, 0.5, 0.3033]], "relaxed_in": "r²SCAN", "starting_structure": "a calculated one from the Alexandria database"}, "values": {"filled_shells": {"Ti 3d": {"electrons_per_atom": 2.8, "centre_eV": -2.77, "lower_mark_eV": -5.4, "upper_mark_eV": -0.3}, "Mo 4d": {"electrons_per_atom": 5.2, "centre_eV": -3.0, "lower_mark_eV": -5.7, "upper_mark_eV": -0.6}, "Ir 5d": {"electrons_per_atom": 7.9, "centre_eV": -3.56, "lower_mark_eV": -5.4, "upper_mark_eV": -1.5}}, "states_at_the_fermi_level_per_eV_per_atom": 0.82, "mean_states_per_eV_per_atom_in_ranges_from_the_fermi_level": {"−1.5 to 0 eV": 0.67, "−0.3 to 0 eV": 0.76, "0 to 0.3 eV": 0.87, "0 to 1.5 eV": 1.03}, "shares_at_the_fermi_level_percent": {"Ti 3d": 56, "Ir 5d": 22, "Mo 4d": 10, "the rest": 12}, "states_at_the_fermi_level_per_eV_per_atom_of_its_element": {"Ti 3d": 1.15, "Mo 4d": 0.83, "Ir 5d": 0.35}}, "ground_state": {"method": "r²SCAN", "program": "our DFT code", "energy_above_hull_meV_per_atom": 93, "magnetic_order": "none"}, "notes_on_the_results": {"notes": ["Within 1.5 eV of the Fermi level the density of states, per eV and atom and averaged over about 0.1 eV, is highest (1.37) at the upper end of that range. Within 1.5 eV of the Fermi level it is lowest (0.54) at −0.65 eV."]}, "run_times": {"this_property": ["Our DFT code, r²SCAN single point with density of states (10 atoms, 432 k-points, 2,116-point k-mesh for the density of states): 15 s on 16 vCPUs (AMD EPYC)."]}}